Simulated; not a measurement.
{"formula": "BaSr2(AsO4)2", "space_group": "R-3m", "property": "band gap", "method": {"name": "HSE06, without phonons or spin–orbit coupling, but for the values that name the coupling", "program": "dft"}, "notes": ["Coordinates of k are in the reciprocal axes of the conventional cell."], "values": {"band_gap_eV": 6.1, "gap_type": "indirect", "valence_top_at": "zone-boundary point k = (0, 0, 1.5)", "conduction_bottom_at": "Γ", "least_direct_gap_eV": 6.15, "least_direct_gap_at": "Γ", "band_gap_with_spin_orbit_eV": 6.09}, "structure": {"cell": {"a": 5.638, "c": 20.449}, "sites": [["Ba", "3a", 0, 0, 0], ["Sr", "6c", 0, 0, 0.2048], ["As", "6c", 0, 0, 0.4092], ["O", "6c", 0, 0, 0.3265], ["O", "18h", 0.1629, 0.8371, 0.5625]], "relaxed_in": "r²SCAN", "starting_structure": "a calculated one, made by putting other elements into a structure from the Materials Project or the Crystallography Open Database and relaxing it with the learned potential PET-OMat"}, "ground_state": {"method": "r²SCAN", "program": "dft", "energy_above_hull_meV_per_atom": 10, "band_gap_eV": 4.98, "magnetic_order": "none"}, "notes_on_the_results": {"notes": ["The gap with spin–orbit coupling is HSE06's, less the 0.01 eV that the coupling takes from the gap in r²SCAN on this structure."], "on_the_method": {"known_error": "In our tests on 19 crystals other than halides to which it gave over 6 eV, HSE06 missed the measured gap, mostly an edge of absorption, by 0.65 eV on average, and was usually too narrow."}}, "run_times": {"this_property": ["HSE06 single point with band energies (13 atoms, 36 k-points, bands at 3 k-points): 18 s on 16 vCPUs (AMD EPYC).", "r²SCAN+SOC single point with band energies (13 atoms, 4×4×4 k-mesh, with a search for the band edges over many further k-points): 10 s on 16 vCPUs (AMD EPYC).", "Together these used 7.5 vCPU-minutes.", "Of these, the runs added for a study of the band edges with spin–orbit coupling (methods run: r²SCAN+SOC) used 2.7 vCPU-minutes.", "A calculation may also rest on runs that weren't added for it."]}}